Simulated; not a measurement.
{"formula": "MgAgAu6", "space_group": "P-6m2", "property": "electric field gradients and quadrupole couplings", "method": {"name": "r²SCAN", "program": "dft", "known_error": "These runs use's own PAW data, which differ from the ground state's."}, "notes": ["The gradients are for atoms at rest. Vzz is the tensor's principal value of largest size. A coupling is the size of eQVzz/h, for the isotope's tabulated quadrupole moment Q (Stone, IAEA, INDC(NDS)-0833, 2021). A site's number counts its element's sites in the structure's order.", "Spin–orbit coupling is left out, which can move the gradients at and beside Au. In our tests it moved some heavy elements' by next to nothing, and Bi's in Bi₂Se₃ by over half."], "caution": "Some of these results are doubtful; see the notes after them.", "structure": {"cell": {"a": 5.78, "c": 4.811}, "sites": [["Mg", "1a", 0, 0, 0], ["Ag", "1d", "1/3", "2/3", 0.5], ["Au", "3j", 0.4997, 0.5003, 0], ["Au", "3k", 0.8349, 0.1651, 0.5]], "relaxed_in": "r²SCAN", "starting_structure": "a calculated one from the Alexandria database"}, "values": {"sites": {"Mg": {"Vzz_1e21_V_per_m2": -0.17, "asymmetry": 0.0, "isotope": "25Mg", "quadrupole_coupling_size_MHz": 0.807, "highest_NQR_line_MHz": 0.242}, "Ag": {"Vzz_1e21_V_per_m2": null}, "Au1": {"Vzz_1e21_V_per_m2": 9.14, "asymmetry": 0.63, "Vzz_axis": "at right angles to c (towards a neighbouring Mg)", "isotope": "197Au", "quadrupole_coupling_size_MHz": 121, "highest_NQR_line_MHz": 64.3}, "Au2": {"Vzz_1e21_V_per_m2": 4.5, "asymmetry": 0.81, "Vzz_axis": "along c", "isotope": "197Au", "quadrupole_coupling_size_MHz": 59.5, "highest_NQR_line_MHz": 32.8}}}, "ground_state": {"method": "r²SCAN", "program": "dft", "energy_above_hull_meV_per_atom": 12, "magnetic_order": "none"}, "notes_on_the_results": {"notes": ["In 10²¹ V/m², Vzz comes out as +0.06 (asymmetry 0.00) at Ag. That isn't given as a value, since it changes much with the k-points.", "At Au1, a coarser mesh of k-points changes the gradient by 5%.", "At Au2, a coarser mesh of k-points changes the gradient by 6%.", "By Löwdin's projections in the DFT code, Au1's d orbitals hold 9.79 electrons, and dxy + dx²−y² − (dxz + dyz)/2 − dz² is 0.00, with z along the axis of Vzz; Au2's d orbitals hold 9.79 electrons, and dxy + dx²−y² − (dxz + dyz)/2 − dz² is 0.00, with z along the axis of Vzz. These counts move charge from anions to cations, so they compare only between sites with like neighbours, and to about 0.03 electron. A positive imbalance makes Vzz more positive, but uneven p orbitals, which aren't counted, often outweigh it.", "The gradient at Au1 and Au2 is less sure than the known error says. Those of linear gold(I) were 11 to 38% too small, and those of square-planar gold(III) up to 1.9 mm/s off, most of all where the measured one is near zero.", "At Mg, a coarser mesh of k-points may change the gradient by up to a quarter, or by 0.04 × 10²¹ V/m² where it is small.", "Where the asymmetry is near 1, Vzz's sign and axis say little."]}, "run_times": {"this_property": ["r²SCAN single point with electric field gradients (8 atoms, 3,332 k-points): 2.2 min on 4 vCPUs (Intel Xeon).", "r²SCAN single point with electric field gradients on a coarser k-mesh as a check (8 atoms, 1,573 k-points): 57 s on 4 vCPUs (Intel Xeon).", "r²SCAN single point (8 atoms, 891 k-points): 32 s on 4 vCPUs (AMD EPYC).", "Together these used 15 vCPU-minutes."]}}